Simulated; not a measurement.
{"formula": "Mn2VSbO6", "space_group": "P2_1/c", "property": "Mössbauer parameters", "of": {"nucleus": "121Sb"}, "method": {"name": "r²SCAN", "program": "dft", "known_error": "In our tests its isomer shifts missed 16 measured ones by 0.5 mm/s on average, and its quadrupole couplings missed 83 measured ones of various elements, three of them Sb's, by 10% in the median."}, "notes": ["The parameters are for atoms at rest. Velocities are for the γ ray of 37.13 keV. They are calculated without the U, on the structure and in the magnetic order that r²SCAN+U gave. The coupling is eQVzz, for the ground level's tabulated quadrupole moment Q of −543 mb (Stone, IAEA, INDC(NDS)-0833, 2021).", "The hyperfine field rests on the calculated magnetic order, leaves out its orbital and dipolar parts, and isn't given as a value. At Sb in Pd₂MnSb it was 15% too large (Phys. Rev. C 13, OSTI 7362589).", "The isomer shift is against InSb, from the density at the nucleus by a straight line that is fitted to the measured shifts of 16 sites. In our tests that line put InSb itself at +0.47 mm/s, and not at zero. How well it ranks similar crystals hasn't been tested.", "Spin–orbit coupling is left out, which can move the gradients at and beside Sb. In our tests it moved some heavy elements' by next to nothing, and Bi's in Bi₂Se₃ by over half.", "The gradients are those of the magnetic state, whose order, uneven filling of the orbitals or slight distortion can give a site a gradient or an asymmetry that the structure's symmetry forbids.", "Where the asymmetry is near 1, the signs and Vzz's axis say little.", "The remaining notes are on the crystal's structure and ground state.", "In our tests on oxides, the gap in r²SCAN with a U missed measured ones by 0.5 eV on average, and was about as often too wide as too narrow.", "r²SCAN+U can choose the wrong magnetic order, or give one to a crystal that really has none."], "caution": "The crystal's structure or ground state is in some doubt; see the notes after the results.", "structure": {"cell": {"a": 5.229, "b": 5.378, "c": 9.242, "beta": 123.56}, "sites": [["Mn", "4e", 0.2329, 0.0487, 0.7454], ["V", "2a", 0, 0, 0], ["Sb", "2d", 0.5, 0, 0.5], ["O", "4e", 0.1294, 0.1904, 0.4414], ["O", "4e", 0.2427, 0.6953, 0.4305], ["O", "4e", 0.3783, 0.0601, 0.2566]], "relaxed_in": "r²SCAN+U (U = 1.7 eV on Mn and 1 eV on V)", "starting_structure": "a calculated one from the Open Quantum Materials Database"}, "values": {"sites": {"Sb": {"isomer_shift_mm_per_s": 7.73, "quadrupole_coupling_mm_per_s": 0.74, "Vzz_1e21_V_per_m2": -1.69, "asymmetry": 0.87, "Vzz_axis": "at 57° to its shortest bond (to O)", "contact_hyperfine_field_T": null}}}, "ground_state": {"method": "r²SCAN+U", "program": "dft", "energy_above_hull_meV_per_atom": 35, "magnetic_order": "antiferromagnetic"}, "notes_on_the_results": {"notes": ["At Sb the calculation gives a contact hyperfine field of zero.", "By Löwdin's projections, Sb's valence shell holds 1.01 s and 1.84 p electrons, of which the p orbital along the axis of Vzz holds 0.62 electrons, and the two across it 0.61 each on average. These counts move charge from anions to cations, so they compare only between sites with like neighbours, and to about 0.03 electron. In our tests an imbalance of under 0.2 electron followed the gradient poorly. In a few test crystals an s electron was worth about −19 mm/s of shift, and a p electron +1.", "The remaining notes are on the crystal's structure and ground state.", "The electrons with a U may settle in several states, and this is the lowest that a search found in this cell."]}, "run_times": {"this_property": ["r²SCAN single point, 3 runs (40 atoms, spin-polarised): from 32 s (24 k-points) to 69 s (96 k-points) on 16 vCPUs (AMD EPYC), summing to 2.7 min.", "r²SCAN single point with electric field gradients (40 atoms, 96 k-points, spin-polarised): 51 s on 16 vCPUs (AMD EPYC).", "Together these used 57 vCPU-minutes."]}}